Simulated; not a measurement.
{"formula": "Si2Se3S", "space_group": "Cm", "property": "Pockels effect", "method": {"name": "r²SCAN perturbation theory for χ⁽²⁾, the Raman tensors and the Born charges, and r²SCAN+rVV10 finite displacements for the vibrations at Γ, in a clamped cell at 0 K and at low optical frequency", "program": "The DFT code, with our own scripts for combining those by Veithen, Gonze and Ghosez's formula", "known_error": "In our tests on ten bulk crystals with gaps over 1.5 eV in r²SCAN, a main entry was typically 16% from the measured one and 0.6 to 1.3 times it, but three or four times off against films of AlN and GaN, and other entries were rougher."}, "notes": ["r is in Voigt's notation, with x along a, y along b and z normal to both. Symmetry gives the entries that aren't listed, and all change sign in the inverted crystal.", "Each largest value is over all polarisations of the light and directions of the field. The field's sense, which isn't given, is the one that makes r positive, and its parts' signs follow that.", "A field E changes the refractive index n by −n³rE/2.", "The electrons' and the ions' parts are given for the six largest entries only.", "The remaining notes are on the crystal's structure and ground state.", "The gap in r²SCAN+rVV10 is typically 20 to 30% too narrow, by our tests."], "structure": {"cell": {"a": 11.293, "b": 5.759, "c": 5.856, "beta": 121.02}, "sites": [["Si", "4b", 0, 0.2467, 0], ["Se", "2a", 0.1249, 0, 0.3472], ["Se", "2a", 0.3727, 0, 0.0863], ["Se", "2a", 0.6225, 0, 0.9012], ["S", "2a", 0.8865, 0, 0.6876]], "relaxed_in": "r²SCAN+rVV10", "starting_structure": "a calculated one from the Open Quantum Materials Database"}, "values": {"largest_r_pm_per_V": 0.54, "largest_n3r_pm_per_V": 4.6, "largest_n3r_over_the_permittivity_along_the_field_pm_per_V": 1.02, "of_the_largest_r": {"light_polarised": "at θ = 80° from z and φ = 180° from x", "field": "along a", "electrons_part_pm_per_V": 0.49, "ions_part_pm_per_V": 0.06, "clamped_permittivity_along_the_field": 4.49, "vibrations_that_give_most": [{"frequency_cm-1": 220, "part_pm_per_V": 0.08, "kinetic_energy": "87% on Se"}, {"frequency_cm-1": 463, "part_pm_per_V": -0.05, "kinetic_energy": "78% on Si and 21% on Se"}, {"frequency_cm-1": 93, "part_pm_per_V": 0.04, "kinetic_energy": "88% on Se and 11% on S"}]}, "r_pm_per_V": {"r11": 0.53, "r51": -0.1, "r53": -0.09, "r13": -0.03, "r62": 0.03, "r42": -0.02, "r21": 0.02, "r23": -0.01, "r33": -0.01, "r31": -0.01}, "electrons_parts_pm_per_V": {"r11": 0.51, "r51": 0.03, "r53": 0.0, "r13": 0.03, "r62": 0.0, "r42": 0.01}, "ions_parts_pm_per_V": {"r11": 0.01, "r51": -0.12, "r53": -0.08, "r13": -0.06, "r62": 0.03, "r42": -0.04}, "refractive_indices_for_light_polarised": {"at θ = 8° from z and φ = 180° from x": 1.944, "at θ = 82° from z and φ = 0° from x": 2.046, "along b": 2.383}}, "ground_state": {"method": "r²SCAN+rVV10", "program": "dft", "energy_above_hull_meV_per_atom": 17, "magnetic_order": "none"}, "notes_on_the_results": {"notes": ["The electrons' response keeps r²SCAN's own gap, which is about 2.3 eV on its k-mesh, though a mesh can miss the band edges. The cell is clamped, as above its acoustic resonances, so the part that a piezoelectric strain adds is left out.", "The product n³r is largest for about the same light and field as r.", "The ratio of n³r to the clamped permittivity along the field is largest for about the same light and field as r."]}, "run_times": {"this_property": ["r²SCAN DFPT Raman tensors and χ⁽²⁾ with their ground state (6 atoms, 4×4×4 k-mesh, further k-points of its own for the field's response): 47 s on 16 vCPUs (AMD EPYC).", "r²SCAN+rVV10 finite-difference Γ-point phonons with their ground state (6 atoms, 120 k-points): 58 s on 16 vCPUs (AMD EPYC).", "r²SCAN DFPT permittivity and Born charges with their ground state (6 atoms, 120 k-points, further k-points of its own for the field's response): 11 s on 16 vCPUs (AMD EPYC).", "Together these used 31 vCPU-minutes."]}}